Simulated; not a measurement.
{"series": "Core levels after adsorption of Hacac on bare HfO₂", "what_changes": "its form and face", "about": "These values are gathered from the members' own records, and the series may have further members that aren't given here. A pair of members is compared in the methods that have both. The methods disagree on it if two put it in opposite orders, each by more than any stated margin, and it's otherwise too close to tell if one is within that margin. Signs are counted likewise. A percentage is null where the mean size is within the margin. Agreement between methods doesn't show that they're right.", "quantities": [{"quantity": "O 1s binding energy from the clean face's vacuum level, in eV", "methods_and_checks": ["Plane-wave PAW DFT in VASP 6.6.1, as the difference of total energies with and without a core hole, corrected on a surface for the hole's periodic images. Each functional takes the same structure, which r²SCAN+rVV10 in our DFT code relaxed, mostly from a learned potential's proposal. Each element's binding energies are tied to one measured line, so the functionals' agreement on their size shows little, and it's their changes between members that test them. The runs have a frozen core, and on our test molecules r²SCAN's 2p shifts of Al, Si, P and S were on average 6 to 7% larger than all-electron PySCF's, by up to 0.6 eV, and some metals' were off by as large a share or more. A small shift whose initial- and final-state parts nearly cancel can be off by a larger one. A member with unlike atoms of an element gives the sort that its note names. Unless the quantity names an element, that atom can be of another element from one member to the next, as the one that binds comes first. Outside metals each face has its own zero, its vacuum level, so a change of binding energy between faces includes that of their potentials, and spectra wouldn't show it as it stands. Members can differ in their site and coverage, and their own records have the known errors."], "members": [{"member": "bare monoclinic HfO₂(-111)", "note": "1s of O in Hacac, bonded to C, and to Hf of the surface; its sort is unchecked against measurements", "r²SCAN": 536.63, "HSE06": 536.59, "PBEsol": 536.73}, {"member": "bare monoclinic HfO₂(001)", "note": "1s of O in Hacac, bonded to C, and to Hf of the surface; its sort is unchecked against measurements", "r²SCAN": 537.41, "HSE06": 537.37, "PBEsol": 537.5}], "agreement": {"margin": 0.1, "all methods": {"on_each_member's_sign": {"agree": 2, "disagree": 0}, "on_each_pair's_order": {"agree": 1, "disagree": 0}}, "HSE06 against r²SCAN": {"on_each_member's_sign": {"agree": 2, "disagree": 0}, "on_each_pair's_order": {"agree": 1, "disagree": 0}, "mean_difference": -0.04, "mean_absolute_difference_as_percent_of_the_mean_size": 0.0, "mean_absolute_difference_in_changes_between_members_as_percent_of_their_mean_size": 0.0}, "PBEsol against r²SCAN": {"on_each_member's_sign": {"agree": 2, "disagree": 0}, "on_each_pair's_order": {"agree": 1, "disagree": 0}, "mean_difference": 0.095, "mean_absolute_difference_as_percent_of_the_mean_size": 0.0, "mean_absolute_difference_in_changes_between_members_as_percent_of_their_mean_size": 1.3}}}, {"quantity": "shift from free Hacac's O bonded to C, in eV", "methods_and_checks": ["Plane-wave PAW DFT in VASP 6.6.1, as the difference of total energies with and without a core hole, corrected on a surface for the hole's periodic images. Each functional takes the same structure, which r²SCAN+rVV10 in our DFT code relaxed, mostly from a learned potential's proposal. Each element's binding energies are tied to one measured line, so the functionals' agreement on their size shows little, and it's their changes between members that test them. The runs have a frozen core, and on our test molecules r²SCAN's 2p shifts of Al, Si, P and S were on average 6 to 7% larger than all-electron PySCF's, by up to 0.6 eV, and some metals' were off by as large a share or more. A small shift whose initial- and final-state parts nearly cancel can be off by a larger one. A member with unlike atoms of an element gives the sort that its note names. Unless the quantity names an element, that atom can be of another element from one member to the next, as the one that binds comes first. Outside metals each face has its own zero, its vacuum level, so a change of binding energy between faces includes that of their potentials, and spectra wouldn't show it as it stands. Members can differ in their site and coverage, and their own records have the known errors."], "members": [{"member": "bare monoclinic HfO₂(-111)", "note": "1s of O in Hacac, bonded to C, and to Hf of the surface; counted from free Hacac's O bonded to C; its sort is unchecked against measurements", "r²SCAN": -0.58, "HSE06": -0.6, "PBEsol": -0.6}, {"member": "bare monoclinic HfO₂(001)", "note": "1s of O in Hacac, bonded to C, and to Hf of the surface; counted from free Hacac's O bonded to C; its sort is unchecked against measurements", "HSE06": 0.18, "PBEsol": 0.18}]}, {"quantity": "C 1s binding energy from the clean face's vacuum level, in eV", "methods_and_checks": ["Plane-wave PAW DFT in VASP 6.6.1, as the difference of total energies with and without a core hole, corrected on a surface for the hole's periodic images. Each functional takes the same structure, which r²SCAN+rVV10 in our DFT code relaxed, mostly from a learned potential's proposal. Each element's binding energies are tied to one measured line, so the functionals' agreement on their size shows little, and it's their changes between members that test them. The runs have a frozen core, and on our test molecules r²SCAN's 2p shifts of Al, Si, P and S were on average 6 to 7% larger than all-electron PySCF's, by up to 0.6 eV, and some metals' were off by as large a share or more. A small shift whose initial- and final-state parts nearly cancel can be off by a larger one. A member with unlike atoms of an element gives the sort that its note names. Unless the quantity names an element, that atom can be of another element from one member to the next, as the one that binds comes first. Outside metals each face has its own zero, its vacuum level, so a change of binding energy between faces includes that of their potentials, and spectra wouldn't show it as it stands. Members can differ in their site and coverage, and their own records have the known errors."], "members": [{"member": "bare monoclinic HfO₂(-111)", "note": "1s of C in Hacac, bonded to H and 2 C, and to Hf of the surface; its sort is unchecked against measurements", "r²SCAN": 289.36, "HSE06": 289.43, "PBEsol": 289.48}, {"member": "bare monoclinic HfO₂(001)", "note": "1s of C in Hacac, bonded to O and 2 C, and to O of the surface; its sort is unchecked against measurements", "r²SCAN": 293.58, "HSE06": 293.74, "PBEsol": 293.58}]}, {"quantity": "shift from free Hacac's C bonded to H and 2 C, in eV", "methods_and_checks": ["Plane-wave PAW DFT in VASP 6.6.1, as the difference of total energies with and without a core hole, corrected on a surface for the hole's periodic images. Each functional takes the same structure, which r²SCAN+rVV10 in our DFT code relaxed, mostly from a learned potential's proposal. Each element's binding energies are tied to one measured line, so the functionals' agreement on their size shows little, and it's their changes between members that test them. The runs have a frozen core, and on our test molecules r²SCAN's 2p shifts of Al, Si, P and S were on average 6 to 7% larger than all-electron PySCF's, by up to 0.6 eV, and some metals' were off by as large a share or more. A small shift whose initial- and final-state parts nearly cancel can be off by a larger one. A member with unlike atoms of an element gives the sort that its note names. Unless the quantity names an element, that atom can be of another element from one member to the next, as the one that binds comes first. Outside metals each face has its own zero, its vacuum level, so a change of binding energy between faces includes that of their potentials, and spectra wouldn't show it as it stands. Members can differ in their site and coverage, and their own records have the known errors."], "members": [{"member": "bare monoclinic HfO₂(-111)", "note": "1s of C in Hacac, bonded to H and 2 C, and to Hf of the surface; counted from free Hacac's C bonded to H and 2 C; its sort is unchecked against measurements", "r²SCAN": -0.78, "HSE06": -0.73, "PBEsol": -0.76}, {"member": "bare monoclinic HfO₂(001)", "note": "1s of C in Hacac, bonded to H and 2 C; counted from free Hacac's C bonded to H and 2 C; its sort is unchecked against measurements", "r²SCAN": -0.73, "HSE06": -0.71, "PBEsol": -0.71}], "agreement": {"margin": 0.1, "all methods": {"on_each_member's_sign": {"agree": 2, "disagree": 0}, "on_each_pair's_order": {"agree": 0, "disagree": 0, "too_close_to_tell": 1}}, "HSE06 against r²SCAN": {"on_each_member's_sign": {"agree": 2, "disagree": 0}, "on_each_pair's_order": {"agree": 0, "disagree": 0, "too_close_to_tell": 1}, "mean_difference": 0.035, "mean_absolute_difference_as_percent_of_the_mean_size": 4.6, "mean_absolute_difference_in_changes_between_members_as_percent_of_their_mean_size": null}, "PBEsol against r²SCAN": {"on_each_member's_sign": {"agree": 2, "disagree": 0}, "on_each_pair's_order": {"agree": 0, "disagree": 0, "too_close_to_tell": 1}, "mean_difference": 0.02, "mean_absolute_difference_as_percent_of_the_mean_size": 2.6, "mean_absolute_difference_in_changes_between_members_as_percent_of_their_mean_size": null}}}, {"quantity": "shift from free Hacac's O bonded to H and C, in eV", "methods_and_checks": ["Plane-wave PAW DFT in VASP 6.6.1, as the difference of total energies with and without a core hole, corrected on a surface for the hole's periodic images. Each functional takes the same structure, which r²SCAN+rVV10 in our DFT code relaxed, mostly from a learned potential's proposal. Each element's binding energies are tied to one measured line, so the functionals' agreement on their size shows little, and it's their changes between members that test them. The runs have a frozen core, and on our test molecules r²SCAN's 2p shifts of Al, Si, P and S were on average 6 to 7% larger than all-electron PySCF's, by up to 0.6 eV, and some metals' were off by as large a share or more. A small shift whose initial- and final-state parts nearly cancel can be off by a larger one. A member with unlike atoms of an element gives the sort that its note names. Unless the quantity names an element, that atom can be of another element from one member to the next, as the one that binds comes first. Outside metals each face has its own zero, its vacuum level, so a change of binding energy between faces includes that of their potentials, and spectra wouldn't show it as it stands. Members can differ in their site and coverage, and their own records have the known errors."], "members": [{"member": "bare monoclinic HfO₂(-111)", "note": "1s of O in Hacac, bonded to H and C, and to Hf of the surface; counted from free Hacac's O bonded to H and C; its sort is unchecked against measurements", "r²SCAN": -0.7, "HSE06": -0.64, "PBEsol": -0.68}, {"member": "bare monoclinic HfO₂(001)", "note": "1s of O in Hacac, bonded to H and C, and to Hf of the surface; counted from free Hacac's O bonded to H and C; its sort is unchecked against measurements", "r²SCAN": -0.23, "HSE06": -0.18, "PBEsol": -0.23}], "agreement": {"margin": 0.1, "all methods": {"on_each_member's_sign": {"agree": 2, "disagree": 0}, "on_each_pair's_order": {"agree": 1, "disagree": 0}}, "HSE06 against r²SCAN": {"on_each_member's_sign": {"agree": 2, "disagree": 0}, "on_each_pair's_order": {"agree": 1, "disagree": 0}, "mean_difference": 0.055, "mean_absolute_difference_as_percent_of_the_mean_size": 11.8, "mean_absolute_difference_in_changes_between_members_as_percent_of_their_mean_size": 2.1}, "PBEsol against r²SCAN": {"on_each_member's_sign": {"agree": 2, "disagree": 0}, "on_each_pair's_order": {"agree": 1, "disagree": 0}, "mean_difference": 0.01, "mean_absolute_difference_as_percent_of_the_mean_size": 2.2, "mean_absolute_difference_in_changes_between_members_as_percent_of_their_mean_size": 4.3}}}, {"quantity": "shift from free Hacac's C bonded to O and 2 C, in eV", "methods_and_checks": ["Plane-wave PAW DFT in VASP 6.6.1, as the difference of total energies with and without a core hole, corrected on a surface for the hole's periodic images. Each functional takes the same structure, which r²SCAN+rVV10 in our DFT code relaxed, mostly from a learned potential's proposal. Each element's binding energies are tied to one measured line, so the functionals' agreement on their size shows little, and it's their changes between members that test them. The runs have a frozen core, and on our test molecules r²SCAN's 2p shifts of Al, Si, P and S were on average 6 to 7% larger than all-electron PySCF's, by up to 0.6 eV, and some metals' were off by as large a share or more. A small shift whose initial- and final-state parts nearly cancel can be off by a larger one. A member with unlike atoms of an element gives the sort that its note names. Unless the quantity names an element, that atom can be of another element from one member to the next, as the one that binds comes first. Outside metals each face has its own zero, its vacuum level, so a change of binding energy between faces includes that of their potentials, and spectra wouldn't show it as it stands. Members can differ in their site and coverage, and their own records have the known errors."], "members": [{"member": "bare monoclinic HfO₂(-111)", "note": "1s of C in Hacac, bonded to O and 2 C, and to O of the surface; counted from free Hacac's C bonded to O and 2 C (the one at 292.87 eV in r²SCAN, 1.31, 1.38 and 1.49 Å from its heavy neighbours); its sort is unchecked against measurements", "r²SCAN": 0.57, "HSE06": 0.58, "PBEsol": 0.57}, {"member": "bare monoclinic HfO₂(001)", "note": "1s of C in Hacac, bonded to O and 2 C, and to O of the surface; counted from free Hacac's C bonded to O and 2 C (the one at 292.87 eV in r²SCAN, 1.31, 1.38 and 1.49 Å from its heavy neighbours); its sort is unchecked against measurements", "r²SCAN": 0.71, "HSE06": 0.73, "PBEsol": 0.71}], "agreement": {"margin": 0.1, "all methods": {"on_each_member's_sign": {"agree": 2, "disagree": 0}, "on_each_pair's_order": {"agree": 1, "disagree": 0}}, "HSE06 against r²SCAN": {"on_each_member's_sign": {"agree": 2, "disagree": 0}, "on_each_pair's_order": {"agree": 1, "disagree": 0}, "mean_difference": 0.015, "mean_absolute_difference_as_percent_of_the_mean_size": 2.3, "mean_absolute_difference_in_changes_between_members_as_percent_of_their_mean_size": 7.1}, "PBEsol against r²SCAN": {"on_each_member's_sign": {"agree": 2, "disagree": 0}, "on_each_pair's_order": {"agree": 1, "disagree": 0}, "mean_difference": 0.0, "mean_absolute_difference_as_percent_of_the_mean_size": 0.0, "mean_absolute_difference_in_changes_between_members_as_percent_of_their_mean_size": 0.0}}}, {"quantity": "shift from free Hacac's C bonded to 3 H and C, in eV", "methods_and_checks": ["Plane-wave PAW DFT in VASP 6.6.1, as the difference of total energies with and without a core hole, corrected on a surface for the hole's periodic images. Each functional takes the same structure, which r²SCAN+rVV10 in our DFT code relaxed, mostly from a learned potential's proposal. Each element's binding energies are tied to one measured line, so the functionals' agreement on their size shows little, and it's their changes between members that test them. The runs have a frozen core, and on our test molecules r²SCAN's 2p shifts of Al, Si, P and S were on average 6 to 7% larger than all-electron PySCF's, by up to 0.6 eV, and some metals' were off by as large a share or more. A small shift whose initial- and final-state parts nearly cancel can be off by a larger one. A member with unlike atoms of an element gives the sort that its note names. Unless the quantity names an element, that atom can be of another element from one member to the next, as the one that binds comes first. Outside metals each face has its own zero, its vacuum level, so a change of binding energy between faces includes that of their potentials, and spectra wouldn't show it as it stands. Members can differ in their site and coverage, and their own records have the known errors."], "members": [{"member": "bare monoclinic HfO₂(-111)", "note": "1s of C in Hacac, bonded to 3 H and C; counted from free Hacac's C bonded to 3 H and C (the one at 290.88 eV in r²SCAN, 1.50 Å from its heavy neighbour); its sort is unchecked against measurements. Of its like atoms that share a line, only the one with the hole gives the shift. They differ in the gas, so a step to another member can include a change of atom.", "r²SCAN": -0.88, "HSE06": -0.9, "PBEsol": -0.92}, {"member": "bare monoclinic HfO₂(001)", "note": "1s of C in Hacac, bonded to 3 H and C; counted from free Hacac's C bonded to 3 H and C (the one at 291.21 eV in r²SCAN, 1.49 Å from its heavy neighbour); its sort is unchecked against measurements. Of its like atoms that share a line, only the one with the hole gives the shift. They differ in the gas, so a step to another member can include a change of atom.", "r²SCAN": -1.13, "HSE06": -1.14, "PBEsol": -1.1}], "agreement": {"margin": 0.1, "all methods": {"on_each_member's_sign": {"agree": 2, "disagree": 0}, "on_each_pair's_order": {"agree": 1, "disagree": 0}}, "HSE06 against r²SCAN": {"on_each_member's_sign": {"agree": 2, "disagree": 0}, "on_each_pair's_order": {"agree": 1, "disagree": 0}, "mean_difference": -0.015, "mean_absolute_difference_as_percent_of_the_mean_size": 1.5, "mean_absolute_difference_in_changes_between_members_as_percent_of_their_mean_size": 4.0}, "PBEsol against r²SCAN": {"on_each_member's_sign": {"agree": 2, "disagree": 0}, "on_each_pair's_order": {"agree": 1, "disagree": 0}, "mean_difference": -0.005, "mean_absolute_difference_as_percent_of_the_mean_size": 3.5, "mean_absolute_difference_in_changes_between_members_as_percent_of_their_mean_size": 28.0}}}, {"quantity": "shift from the substrate's own line, of a surface atom that the species has changed, in eV", "methods_and_checks": ["Plane-wave PAW DFT in VASP 6.6.1, as the difference of total energies with and without a core hole, corrected on a surface for the hole's periodic images. Each functional takes the same structure, which r²SCAN+rVV10 in our DFT code relaxed, mostly from a learned potential's proposal. Each element's binding energies are tied to one measured line, so the functionals' agreement on their size shows little, and it's their changes between members that test them. The runs have a frozen core, and on our test molecules r²SCAN's 2p shifts of Al, Si, P and S were on average 6 to 7% larger than all-electron PySCF's, by up to 0.6 eV, and some metals' were off by as large a share or more. A small shift whose initial- and final-state parts nearly cancel can be off by a larger one. A member with unlike atoms of an element gives the sort that its note names. Unless the quantity names an element, that atom can be of another element from one member to the next, as the one that binds comes first. Outside metals each face has its own zero, its vacuum level, so a change of binding energy between faces includes that of their potentials, and spectra wouldn't show it as it stands. Members can differ in their site and coverage, and their own records have the known errors."], "members": [{"member": "bare monoclinic HfO₂(-111)", "note": "4f7/2 of surface Hf bonded to 6 O, and to O of the species; its sort is unchecked against measurements", "r²SCAN": 0.06, "HSE06": 0.09, "PBEsol": 0.04}, {"member": "bare monoclinic HfO₂(001)", "note": "4f7/2 of surface Hf bonded to 4 O, and to O of the species; its sort is unchecked against measurements", "r²SCAN": -0.25, "HSE06": -0.23, "PBEsol": -0.22}], "agreement": {"margin": 0.1, "all methods": {"on_each_member's_sign": {"agree": 1, "disagree": 0, "too_close_to_tell": 1}, "on_each_pair's_order": {"agree": 1, "disagree": 0}}, "HSE06 against r²SCAN": {"on_each_member's_sign": {"agree": 1, "disagree": 0, "too_close_to_tell": 1}, "on_each_pair's_order": {"agree": 1, "disagree": 0}, "mean_difference": 0.025, "mean_absolute_difference_as_percent_of_the_mean_size": 16.1, "mean_absolute_difference_in_changes_between_members_as_percent_of_their_mean_size": 3.2}, "PBEsol against r²SCAN": {"on_each_member's_sign": {"agree": 1, "disagree": 0, "too_close_to_tell": 1}, "on_each_pair's_order": {"agree": 1, "disagree": 0}, "mean_difference": 0.005, "mean_absolute_difference_as_percent_of_the_mean_size": 16.1, "mean_absolute_difference_in_changes_between_members_as_percent_of_their_mean_size": 16.1}}}]}